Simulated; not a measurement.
{"material": "amorphous SiO₂/largely crystalline HfO₂ with an oxide layer of 75% Ge and 25% Y", "family": "dipole layers between amorphous silica and largely crystalline hafnia", "design": {"dopant": "Ge", "codopant": "Y", "share": 25}, "added_cations_1e14_per_cm2": {"Ge": 5.44, "Y": 1.81}, "method": "Learned potentials made this structure. NEP89 quenched the two films, and PET-MAD relaxed them, and then, with every mass set to 25 u, melted the middle of the stack at 5000 K, held it at 3200 K for 4.5 ps, cooled it to 1400 K in 9 ps and then to 100 K, and relaxed it. r²SCAN at 500 eV (PAW, Γ point, dipole correction) then relaxed it for up to 12 steps, towards 0.12 eV/Å. Atoms tagged 0 stayed where the potentials put them, and those tagged 2 moved as one body. The undoped stacks' and crystalline oxides' values were calculated beforehand in the DFT code, with the same PAW files. A threshold shift is the vacuum step of a blank, which is the same stack with a layer of HfO₂, less this stack's.", "check_against_measurements": "This method missed its check: for six elements, differences between mean shifts were 0.32 V off, where 0.25 was allowed and predicting no change gives 0.44. That supports a large change's direction, and not its size. The other quantities are unchecked. No measured shift was compared for Ge. Measured with Y alone, in other stacks: −0.14 V for 0.1 nm of its oxide, and −0.22 V for 0.7 nm (Zheng et al., IEEE Transactions on Electron Devices, 2022).", "limits": "There is no silicon channel, gate metal or fixed charge, and the layer was put at the interface by hand. The potentials have no explicit long-range electrostatics. PET-MAD's energies favour large dipoles more than r²SCAN's do, so it probably exaggerates differences between layers. The slab's free faces can set its gap. The melt's height is fixed by an assumed volume for each oxide, which the added thickness mostly repeats.", "note": "This is one small glass. Its step scatters from glass to glass by 0.6 to 1.2 V, depending on the layer, so only the mean of many is a prediction. A state's shares are as the DFT code divides it among the atoms, and another division would give other shares.", "zero_of_the_shifts": "The blank only adds HfO₂ to HfO₂, which should shift nothing, yet its vacuum step lies 0.26 ± 0.05 V from that of the stack with no layer, for an unknown cause. So the zero of these shifts is unsure by about that much, and those from the blank were mostly more negative than the measured ones. This layer's mean shift is negative from the blank and positive from the stack with no layer, so the calculation doesn't show which way it moves a threshold.", "threshold_shift_of_all_cells_V": {"mean": -0.084, "standard_error": 0.071, "cells": 126, "mean_from_the_stack_with_no_layer": 0.177}, "r2SCAN": {"vacuum_step_hafnia_less_silica_eV": -1.349, "slab_gap_eV": 3.927, "highest_filled_state_shares": {"O": 0.94, "Si": 0.0, "Hf": 0.06, "Y": 0.0, "Ge": 0.0}, "lowest_empty_state_shares": {"O": 0.45, "Si": 0.0, "Hf": 0.46, "Y": 0.0, "Ge": 0.08}, "threshold_shift_V": -0.259, "largest_force_left_eV_per_angstrom": 0.083, "dopants": {"Ge": {"effective_coordination_number": 4.13, "oxygen_bond_angstrom": 1.77, "share_of_its_oxygens_on_Si": 0.32, "share_of_its_oxygens_on_Hf": 0.64}, "Y": {"effective_coordination_number": 5.88, "oxygen_bond_angstrom": 2.306, "share_of_its_oxygens_on_Si": 0.0, "share_of_its_oxygens_on_Hf": 0.83}}, "Si_O_Si_bridges": 43, "oxygens_on_one_Si": 10, "O_O_bonds": 0}, "structure_from_the_learned_potentials": {"cell_angstrom": [10.5, 10.5, 29.0], "elements": "O O O Si O Si O Si O O O Si Si O Si O Si O O Si O O O Si Si O O O Si Si O Si O Si O Si O Si O Si O O Si O Si O O O O Si O O O O O O O O O O Si O Si O Si O O O O O Si O Hf Hf O Hf O O O O O O Hf O Hf Hf O Hf O Hf O O O O O Hf Hf Hf O O Hf O Hf O O O O Hf Hf O O O Hf O O O Hf O O Hf O O O Hf O O O O O O Hf O Hf O O O Hf O O Hf O O Hf O O O O Y O O O O O Ge O O O O Ge Ge Ge O O Ge O Ge Y", "tags": "11101001101000111110100100000011100101010110010010110101001111001000111022211212212212111122111211121212112121212212112221222121211121221212122111111111111111111111111", "positions_angstrom": [[2.426, 5.888, 9.915], [4.22, 2.262, 12.038], [4.497, 0.83, 9.856], [3.048, 6.274, 8.476], [5.895, 6.018, 10.029], [3.704, 4.766, 6.011], [3.866, 1.414, 7.522], [5.32, 1.818, 10.922], [10.305, 8.608, 12.455], [5.513, 8.206, 5.396], [6.795, 5.007, 12.295], [8.765, 9.824, 6.329], [5.03, 0.634, 8.338], [2.208, 0.648, 5.572], [3.353, 9.206, 11.32], [6.46, 0.67, 11.288], [5.695, 7.31, 9.029], [7.928, 9.039, 11.453], [8.498, 1.671, 9.871], [8.962, 6.721, 6.52], [3.484, 4.893, 12.044], [8.94, 5.704, 7.8], [10.147, 10.12, 5.485], [2.574, 6.121, 11.498], [7.987, 1.631, 8.316], [7.657, 6.452, 5.55], [0.04, 3.918, 8.957], [5.44, 9.821, 7.447], [5.764, 9.775, 5.84], [8.961, 4.293, 8.596], [4.978, 9.112, 11.527], [6.452, 9.534, 10.976], [0.93, 1.324, 9.268], [3.611, 1.467, 5.921], [2.461, 5.691, 5.408], [7.146, 1.884, 16.045], [8.666, 0.412, 7.519], [8.964, 1.979, 11.436], [1.766, 6.825, 7.655], [1.07, 10.201, 9.207], [6.324, 6.992, 7.594], [8.083, 4.541, 9.937], [2.968, 3.319, 11.947], [6.371, 1.542, 8.388], [6.106, 6.777, 5.988], [9.437, 0.544, 12.038], [8.414, 3.063, 7.666], [5.112, 5.533, 5.585], [2.415, 9.639, 10.041], [1.471, 6.856, 6.046], [6.362, 8.703, 9.559], [10.277, 9.541, 9.994], [4.819, 0.511, 5.244], [4.552, 4.001, 16.477], [8.879, 8.308, 6.925], [5.88, 3.269, 10.426], [3.632, 4.993, 7.632], [3.628, 3.132, 5.599], [3.018, 7.662, 11.722], [10.347, 2.808, 11.264], [9.485, 9.559, 11.437], [2.017, 4.909, 15.269], [1.202, 9.896, 5.991], [1.726, 8.403, 5.511], [6.652, 4.699, 10.707], [1.096, 9.805, 7.595], [4.09, 7.516, 8.675], [7.354, 10.024, 5.512], [8.038, 2.765, 12.468], [2.263, 3.189, 10.472], [0.777, 2.814, 9.941], [10.402, 6.494, 5.778], [3.99, 9.327, 23.322], [9.247, 9.322, 23.334], [5.136, 0.574, 23.756], [2.975, 9.214, 19.632], [4.112, 3.606, 19.835], [0.21, 2.322, 21.937], [6.25, 7.537, 20.163], [5.462, 5.826, 21.936], [5.133, 4.077, 23.751], [1.3, 7.756, 20.101], [3.986, 5.824, 23.321], [7.992, 2.322, 21.751], [4.565, 10.373, 17.043], [1.328, 0.574, 22.219], [6.895, 3.798, 19.923], [5.327, 3.36, 18.18], [2.914, 0.494, 15.408], [7.216, 5.954, 19.313], [0.213, 9.324, 21.938], [7.988, 5.826, 21.75], [4.742, 10.011, 19.195], [1.837, 0.487, 20.092], [6.936, 0.8, 20.053], [1.322, 7.573, 22.215], [0.057, 3.852, 18.397], [2.622, 2.249, 19.57], [8.379, 10.022, 18.152], [2.696, 0.579, 23.694], [6.849, 9.312, 19.239], [10.39, 7.568, 23.749], [3.407, 5.569, 19.662], [5.132, 7.574, 23.752], [2.551, 9.584, 17.59], [9.44, 2.404, 19.166], [7.951, 0.574, 23.712], [9.0, 6.086, 15.839], [3.987, 2.324, 23.323], [1.484, 4.012, 20.028], [2.735, 5.821, 21.732], [0.446, 2.012, 15.301], [1.324, 4.072, 22.216], [2.741, 9.335, 21.734], [1.345, 2.275, 17.937], [5.468, 9.327, 21.942], [1.278, 0.814, 16.529], [5.286, 5.41, 18.701], [2.693, 4.075, 23.69], [9.244, 2.32, 23.333], [0.208, 5.821, 21.933], [0.068, 9.743, 16.388], [7.947, 7.575, 23.707], [6.578, 4.075, 22.233], [10.389, 4.071, 23.751], [8.311, 0.779, 15.76], [2.74, 2.322, 21.733], [4.008, 1.731, 18.115], [2.693, 7.576, 23.684], [0.084, 6.987, 14.857], [10.137, 7.037, 19.304], [3.797, 6.786, 16.182], [9.242, 5.82, 23.332], [7.3, 5.762, 14.762], [7.946, 4.073, 23.707], [7.996, 9.332, 21.751], [0.649, 3.748, 14.474], [10.394, 0.571, 23.754], [2.307, 5.266, 17.954], [6.582, 0.575, 22.236], [8.416, 7.793, 19.402], [5.467, 2.324, 21.943], [6.577, 7.575, 22.234], [2.027, 8.444, 14.319], [9.356, 5.215, 19.338], [1.198, 6.119, 12.424], [6.01, 8.949, 17.402], [1.666, 7.776, 16.444], [5.722, 1.116, 16.08], [4.646, 9.137, 15.125], [3.702, 7.437, 19.324], [7.131, 2.551, 17.612], [10.029, 4.437, 16.576], [3.29, 9.736, 14.217], [10.402, 7.042, 17.408], [8.196, 8.232, 15.743], [2.962, 10.199, 12.572], [7.522, 6.141, 17.37], [3.27, 5.142, 16.425], [8.761, 9.721, 16.486], [7.869, 2.28, 19.807], [7.175, 3.086, 14.966], [1.912, 3.081, 13.118], [7.692, 4.19, 13.637], [9.401, 4.651, 14.01], [0.762, 7.534, 13.373], [6.035, 7.3, 15.927]]}, "structure_after_r2SCAN": {"cell_angstrom": [10.5, 10.5, 29.0], "elements": "O O O Si O Si O Si O O O Si Si O Si O Si O O Si O O O Si Si O O O Si Si O Si O Si O Si O Si O Si O O Si O Si O O O O Si O O O O O O O O O O Si O Si O Si O O O O O Si O Hf Hf O Hf O O O O O O Hf O Hf Hf O Hf O Hf O O O O O Hf Hf Hf O O Hf O Hf O O O O Hf Hf O O O Hf O O O Hf O O Hf O O O Hf O O O O O O Hf O Hf O O O Hf O O Hf O O Hf O O O O Y O O O O O Ge O O O O Ge Ge Ge O O Ge O Ge Y", "tags": "11101001101000111110100100000011100101010110010010110101001111001000111022211212212212111122111211121212112121212212112221222121211121221212122111111111111111111111111", "positions_angstrom": [[2.449, 5.799, 9.882], [4.184, 2.213, 12.038], [4.443, 0.788, 9.834], [3.048, 6.274, 8.476], [5.845, 5.965, 9.982], [3.704, 4.766, 6.011], [3.866, 1.414, 7.522], [5.256, 1.775, 10.899], [10.254, 8.517, 12.341], [5.513, 8.206, 5.396], [6.656, 4.843, 12.215], [8.765, 9.824, 6.329], [5.03, 0.634, 8.338], [2.208, 0.648, 5.572], [3.277, 9.093, 11.26], [6.394, 0.623, 11.256], [5.683, 7.281, 9.021], [7.859, 9.011, 11.469], [8.486, 1.604, 9.854], [8.962, 6.721, 6.52], [3.412, 4.822, 12.092], [8.94, 5.704, 7.8], [10.147, 10.12, 5.485], [2.52, 6.021, 11.464], [7.987, 1.631, 8.316], [7.657, 6.452, 5.55], [0.04, 3.918, 8.957], [5.44, 9.821, 7.447], [5.764, 9.775, 5.84], [8.961, 4.293, 8.596], [4.904, 9.066, 11.493], [6.387, 9.494, 10.97], [0.878, 1.293, 9.315], [3.611, 1.467, 5.921], [2.461, 5.691, 5.408], [6.894, 1.553, 15.907], [8.666, 0.412, 7.519], [8.909, 1.892, 11.411], [1.766, 6.825, 7.655], [1.015, 10.17, 9.198], [6.324, 6.992, 7.594], [8.031, 4.491, 9.907], [2.909, 3.245, 11.986], [6.371, 1.542, 8.388], [6.106, 6.777, 5.988], [9.434, 0.477, 12.01], [8.414, 3.063, 7.666], [5.112, 5.533, 5.585], [2.351, 9.548, 9.989], [1.471, 6.856, 6.046], [6.346, 8.662, 9.56], [10.195, 9.506, 9.931], [4.819, 0.511, 5.244], [4.107, 3.503, 16.236], [8.879, 8.308, 6.925], [5.776, 3.21, 10.324], [3.632, 4.993, 7.632], [3.628, 3.132, 5.599], [2.998, 7.547, 11.691], [10.252, 2.802, 11.281], [9.422, 9.5, 11.384], [1.652, 4.808, 15.138], [1.202, 9.896, 5.991], [1.726, 8.403, 5.511], [6.569, 4.619, 10.624], [1.096, 9.805, 7.595], [4.09, 7.516, 8.675], [7.354, 10.024, 5.512], [7.862, 2.585, 12.381], [2.199, 3.153, 10.512], [0.72, 2.791, 9.969], [10.402, 6.494, 5.778], [3.568, 8.883, 23.055], [8.825, 8.878, 23.067], [4.715, 0.13, 23.489], [2.626, 8.8, 19.387], [3.743, 3.182, 19.568], [-0.211, 1.878, 21.671], [5.902, 7.089, 19.892], [5.04, 5.382, 21.67], [4.711, 3.633, 23.484], [0.942, 7.315, 19.844], [3.564, 5.38, 23.055], [7.571, 1.878, 21.484], [4.283, 9.989, 16.894], [0.906, 0.13, 21.953], [6.504, 3.369, 19.706], [4.948, 2.884, 17.918], [2.72, 0.174, 15.289], [6.864, 5.501, 19.078], [-0.208, 8.88, 21.672], [7.566, 5.382, 21.484], [4.398, 9.578, 18.994], [1.452, 0.056, 19.829], [6.54, 0.378, 19.773], [0.901, 7.129, 21.949], [-0.35, 3.366, 18.2], [2.236, 1.823, 19.337], [8.135, 9.582, 17.978], [2.275, 0.135, 23.428], [6.594, 8.875, 19.052], [9.968, 7.125, 23.482], [3.107, 5.169, 19.438], [4.71, 7.131, 23.486], [2.262, 9.143, 17.347], [9.101, 1.906, 18.994], [7.529, 0.131, 23.446], [8.749, 5.781, 15.675], [3.565, 1.88, 23.057], [1.07, 3.581, 19.757], [2.314, 5.377, 21.466], [0.226, 1.663, 15.055], [0.902, 3.628, 21.95], [2.32, 8.891, 21.468], [0.99, 1.872, 17.695], [5.046, 8.883, 21.676], [1.007, 0.436, 16.292], [4.949, 4.948, 18.4], [2.271, 3.632, 23.424], [8.823, 1.876, 23.067], [-0.214, 5.377, 21.667], [-0.219, 9.394, 16.153], [7.526, 7.131, 23.441], [6.156, 3.631, 21.966], [9.968, 3.627, 23.485], [8.009, 0.414, 15.6], [2.318, 1.878, 21.466], [3.62, 1.277, 17.925], [2.272, 7.132, 23.418], [-0.213, 6.76, 14.664], [9.791, 6.548, 19.098], [3.607, 6.428, 15.988], [8.82, 5.376, 23.066], [7.023, 5.415, 14.65], [7.525, 3.63, 23.44], [7.575, 8.888, 21.485], [0.39, 3.473, 14.372], [9.972, 0.127, 23.488], [2.036, 4.992, 17.734], [6.16, 0.132, 21.97], [8.12, 7.36, 19.28], [5.045, 1.88, 21.677], [6.155, 7.131, 21.967], [1.852, 8.141, 14.222], [8.958, 4.737, 19.095], [1.066, 6.001, 12.231], [5.762, 8.596, 17.216], [1.401, 7.298, 16.279], [5.43, 0.881, 16.054], [4.488, 8.838, 14.945], [3.404, 7.035, 19.184], [6.905, 2.218, 17.496], [9.766, 4.06, 16.365], [3.099, 9.43, 14.102], [10.06, 6.676, 17.209], [7.922, 7.892, 15.533], [2.804, 10.038, 12.509], [7.246, 5.82, 17.183], [3.008, 4.813, 16.217], [8.499, 9.354, 16.302], [7.472, 1.854, 19.501], [6.954, 2.764, 14.848], [1.855, 2.947, 13.138], [7.46, 3.945, 13.554], [9.182, 4.413, 13.868], [0.561, 7.328, 13.246], [5.779, 6.988, 15.714]]}, "run_times": ["melt and quench of 2 cells with the learned potential PET-MAD, 64 runs (167 atoms): 2,322 to 6,673 s each on 4 vCPUs (AMD EPYC, Intel Xeon).", "r²SCAN relaxation, 127 runs (167 atoms): 107 to 737 s each on 16 vCPUs (AMD EPYC, Intel Xeon).", "HSE06 single point, 4 runs (167 atoms): 471 to 529 s each on 16 vCPUs (AMD EPYC)."]}